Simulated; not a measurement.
{"material": "amorphous Al₀.₉La₀.₁O₁.₅ on InGaAs₂", "family": "amorphous insulators on silicon, germanium and other cubic channels", "design": {"channel": "InGaAs2", "host": "Al", "guest": "La", "share": 0.1, "nitrogen": 0}, "what": "one cell of amorphous Al₀.₉La₀.₁O₁.₅", "formula": "Al43La5O72", "method": "Quenched from the melt with the learned potential PET-MAD, which also gave the vibrations, and relaxed with its cell in r²SCAN (our DFT code). The gap with vibrations is from one snapshot, so its difference from the gap at rest is noisy. A gap is at Γ. It passes over one filled level for every 20 anions, and up to as many empty ones that are spread over fewer than ten atoms. Our DFT code is version 0.2.0, and VASP is version 6.6.1, in our patched build r10. PET-MAD gives forces in two ways, as the gradient of its energy and by a quicker direct prediction, which needn't agree with it. This cell was quenched with the gradient, and the glasses in the method's own check against measurements with the direct forces. The optical permittivity is from r²SCAN in VASP.", "check_against_measurements": {"summary": "This method failed its check, against internal photoemission from one group on 12 channels and photoemission from seven groups on silicon. Between channels, a change in the insulator's conduction edge over the channel's valence edge was 0.68 eV off (root mean square), where 0.5 was allowed and predicting no change gives 0.70. A change of insulator was 0.69 eV off for electrons, against 0.64, and 0.87 for holes, against 0.92. Without silica, both were about twice as far off as predicting no change. Against internal photoemission, the conduction edges of insulators other than silica lay 0.5 eV too low on silicon, on average, and 0.5 eV too high on germanium. Barriers for holes were 0.7 eV too high on average, and Al₂O₃'s and HfO₂'s on silicon 0.9 to 2.3 eV too high. Nine of the alloy channels weren't compared, SiGe among them. The channel's gap, which the barrier for electrons subtracts, is unchecked, as are the density, the permittivity and the bonds.", "properties": {}}, "caveats": ["By our own rule, a cell is partly crystallised if its cations' strongest Bragg peak is over half a perfect crystal's. Glassy ones have 0.15 to 0.4 of it, and some lie between.", "The hybrid's gaps of these glasses can miss those of real films by about 2 eV either way. Silica's is 9.9 eV against a measured 8.9 (Afanas'ev and Stesmans, 2000)."], "quench_ps": 13.8, "partly_crystallised": false, "density_g_cm3": 3.591, "optical_permittivity_zz": 2.949, "gap_ev": {"r2scan": 4.374, "hse06": 5.462, "dielectric_dependent_pbe0": 7.086, "dielectric_dependent_pbe0_with_vibrations": 6.682}, "cations": {"Al": {"anions_around": 4.558, "median_bond_angstrom": 1.809}, "La": {"anions_around": 7.2, "median_bond_angstrom": 2.521}}, "largest_force_left_ev_angstrom": 0.019, "structure_from_learned_potential": {"lattice_angstrom": [[11.192, 0.0, 0.0], [0.0, 11.192, 0.0], [0.0, 0.0, 11.192]], "sites_fractional": [["O", 0.8553, 0.5564, 0.8246], ["O", 0.6758, 0.8994, 0.1658], ["O", 0.8389, 0.0831, 0.8897], ["O", 0.9283, 0.755, 0.7459], ["O", 0.71, 0.3953, 0.0355], ["O", 0.1681, 0.1539, 0.9312], ["O", 0.3019, 0.0022, 0.5159], ["Al", 0.2145, 0.8715, 0.5554], ["La", 0.4508, 0.1223, 0.6566], ["O", 0.3856, 0.9918, 0.0914], ["O", 0.64, 0.7212, 0.3882], ["O", 0.0931, 0.1865, 0.1513], ["O", 0.8403, 0.3191, 0.6782], ["O", 0.9264, 0.3376, 0.9296], ["Al", 0.279, 0.8711, 0.0848], ["O", 0.1378, 0.9299, 0.1199], ["Al", 0.6459, 0.2458, 0.0737], ["Al", 0.0659, 0.7989, 0.8036], ["La", 0.9813, 0.7064, 0.2218], ["La", 0.0856, 0.4054, 0.5181], ["O", 0.4978, 0.4999, 0.9336], ["Al", 0.5532, 0.983, 0.0976], ["Al", 0.6173, 0.3925, 0.902], ["Al", 0.9434, 0.9562, 0.4503], ["Al", 0.6796, 0.0965, 0.8576], ["La", 0.548, 0.6937, 0.6055], ["Al", 0.5591, 0.8617, 0.8407], ["O", 0.1824, 0.8109, 0.4119], ["O", 0.1127, 0.3954, 0.0768], ["Al", 0.1546, 0.2093, 0.7797], ["Al", 0.1883, 0.2657, 0.0355], ["Al", 0.2921, 0.3738, 0.2513], ["O", 0.1621, 0.3588, 0.734], ["O", 0.6765, 0.2487, 0.2264], ["Al", 0.7109, 0.7805, 0.0596], ["La", 0.0604, 0.5109, 0.9023], ["Al", 0.1959, 0.005, 0.8754], ["O", 0.9023, 0.8768, 0.3164], ["O", 0.351, 0.4805, 0.1483], ["O", 0.5134, 0.0879, 0.233], ["Al", 0.0202, 0.1109, 0.605], ["O", 0.8908, 0.3457, 0.1957], ["Al", 0.0449, 0.3287, 0.2022], ["O", 0.9414, 0.5556, 0.0677], ["O", 0.1362, 0.7029, 0.9054], ["Al", 0.3916, 0.493, 0.444], ["O", 0.6396, 0.4631, 0.7517], ["O", 0.0473, 0.9413, 0.8738], ["O", 0.0448, 0.0475, 0.3451], ["Al", 0.367, 0.1178, 0.1827], ["Al", 0.4055, 0.0204, 0.3935], ["O", 0.4139, 0.3403, 0.7125], ["Al", 0.8008, 0.9606, 0.2345], ["Al", 0.3011, 0.4237, 0.7767], ["O", 0.9066, 0.0113, 0.1219], ["O", 0.4601, 0.7447, 0.8055], ["O", 0.5456, 0.0143, 0.8146], ["O", 0.6988, 0.2542, 0.8579], ["Al", 0.6135, 0.8756, 0.3962], ["O", 0.3681, 0.679, 0.0085], ["O", 0.2841, 0.5828, 0.7668], ["Al", 0.0531, 0.0398, 0.188], ["Al", 0.1744, 0.0769, 0.432], ["O", 0.3426, 0.7427, 0.5496], ["O", 0.8011, 0.5783, 0.5898], ["O", 0.6407, 0.0931, 0.0217], ["O", 0.7187, 0.498, 0.3248], ["Al", 0.405, 0.4018, 0.021], ["Al", 0.6612, 0.6327, 0.2595], ["O", 0.8398, 0.8271, 0.9671], ["O", 0.4539, 0.8752, 0.3622], ["O", 0.6955, 0.815, 0.7581], ["O", 0.0781, 0.9698, 0.5534], ["O", 0.8629, 0.8516, 0.5529], ["Al", 0.3871, 0.6342, 0.173], ["O", 0.2821, 0.3712, 0.9273], ["O", 0.1448, 0.3801, 0.3108], ["Al", 0.826, 0.5376, 0.4364], ["O", 0.5175, 0.4997, 0.5389], ["Al", 0.7425, 0.9186, 0.6374], ["O", 0.0056, 0.1717, 0.7465], ["O", 0.3018, 0.7666, 0.2041], ["Al", 0.8626, 0.4197, 0.0538], ["O", 0.8968, 0.3993, 0.4254], ["O", 0.2816, 0.8813, 0.9205], ["O", 0.78, 0.6972, 0.1783], ["Al", 0.6224, 0.15, 0.3464], ["O", 0.727, 0.2399, 0.4313], ["Al", 0.8044, 0.7123, 0.8459], ["O", 0.2853, 0.0881, 0.3128], ["O", 0.389, 0.6159, 0.3412], ["Al", 0.7813, 0.3406, 0.3179], ["O", 0.7047, 0.0068, 0.3551], ["Al", 0.7936, 0.4708, 0.711], ["O", 0.8867, 0.0954, 0.528], ["O", 0.244, 0.0825, 0.7425], ["O", 0.547, 0.6435, 0.1466], ["O", 0.0658, 0.6128, 0.6129], ["O", 0.3175, 0.2585, 0.1351], ["O", 0.7304, 0.0691, 0.6885], ["O", 0.6091, 0.2531, 0.622], ["Al", 0.9136, 0.9692, 0.9634], ["Al", 0.546, 0.3894, 0.6455], ["Al", 0.2259, 0.6417, 0.6232], ["Al", 0.3002, 0.7219, 0.8681], ["O", 0.13, 0.1959, 0.5277], ["Al", 0.7576, 0.1988, 0.5833], ["O", 0.9316, 0.6505, 0.4164], ["O", 0.186, 0.8, 0.697], ["Al", 0.328, 0.7626, 0.3709], ["O", 0.3856, 0.3588, 0.37], ["O", 0.2654, 0.5123, 0.5361], ["O", 0.61, 0.8905, 0.5542], ["Al", 0.9289, 0.6977, 0.5839], ["Al", 0.8695, 0.2349, 0.8255], ["O", 0.5655, 0.8502, 0.9963], ["O", 0.5102, 0.1131, 0.457], ["Al", 0.5244, 0.6509, 0.9753], ["O", 0.5147, 0.2929, 0.001], ["O", 0.6798, 0.6687, 0.9438]]}, "structure_after_r2scan": {"lattice_angstrom": [[11.369, 0.092, 0.323], [0.092, 10.873, -0.076], [0.323, -0.076, 11.257]], "sites_fractional": [["O", 0.8498, 0.5495, 0.8149], ["O", 0.6776, 0.9067, 0.1584], ["O", 0.8329, 0.085, 0.8996], ["O", 0.9326, 0.7556, 0.7505], ["O", 0.7089, 0.4023, 0.0391], ["O", 0.1846, 0.156, 0.9076], ["O", 0.2888, 0.0142, 0.4994], ["Al", 0.1999, 0.9101, 0.5877], ["La", 0.4522, 0.1016, 0.6535], ["O", 0.3872, 0.9853, 0.0937], ["O", 0.6432, 0.7276, 0.3983], ["O", 0.0984, 0.1727, 0.1373], ["O", 0.8396, 0.3133, 0.6684], ["O", 0.9231, 0.3343, 0.9226], ["Al", 0.2874, 0.854, 0.0911], ["O", 0.1361, 0.8969, 0.1278], ["Al", 0.6397, 0.2546, 0.0779], ["Al", 0.0649, 0.7933, 0.8121], ["La", 0.9797, 0.7015, 0.1998], ["La", 0.0856, 0.4237, 0.505], ["O", 0.4958, 0.5152, 0.937], ["Al", 0.5522, 0.9833, 0.1003], ["Al", 0.62, 0.4069, 0.9076], ["Al", 0.9422, 0.9507, 0.4464], ["Al", 0.6785, 0.1021, 0.8599], ["La", 0.5651, 0.6752, 0.6146], ["Al", 0.5631, 0.8625, 0.8425], ["O", 0.2069, 0.7807, 0.4815], ["O", 0.1025, 0.391, 0.0624], ["Al", 0.1493, 0.1971, 0.7582], ["Al", 0.1943, 0.2677, 0.0187], ["Al", 0.2877, 0.3765, 0.2455], ["O", 0.1641, 0.3535, 0.7298], ["O", 0.6733, 0.253, 0.2277], ["Al", 0.7096, 0.7743, 0.0618], ["La", 0.0532, 0.5052, 0.8828], ["Al", 0.1921, 0.996, 0.8695], ["O", 0.8971, 0.8741, 0.3169], ["O", 0.344, 0.4926, 0.1496], ["O", 0.5042, 0.0923, 0.2351], ["Al", 0.9998, 0.1209, 0.5943], ["O", 0.8897, 0.3384, 0.1885], ["Al", 0.0429, 0.3203, 0.1905], ["O", 0.9338, 0.5571, 0.0567], ["O", 0.1345, 0.6977, 0.9125], ["Al", 0.3993, 0.4846, 0.4446], ["O", 0.6345, 0.4632, 0.7444], ["O", 0.045, 0.9403, 0.8853], ["O", 0.0527, 0.0348, 0.3409], ["Al", 0.3656, 0.1236, 0.1721], ["Al", 0.4028, 0.0364, 0.3798], ["O", 0.4092, 0.3267, 0.7077], ["Al", 0.7958, 0.9545, 0.2369], ["Al", 0.2985, 0.423, 0.7683], ["O", 0.9091, 0.0044, 0.1259], ["O", 0.4671, 0.7405, 0.8199], ["O", 0.5511, 0.0178, 0.8149], ["O", 0.7005, 0.2634, 0.8575], ["Al", 0.6088, 0.8842, 0.4168], ["O", 0.3613, 0.7028, 0.0266], ["O", 0.287, 0.5863, 0.7621], ["Al", 0.0558, 0.0244, 0.1835], ["Al", 0.1712, 0.0898, 0.4194], ["O", 0.3886, 0.7243, 0.5637], ["O", 0.8064, 0.5791, 0.5859], ["O", 0.6293, 0.1001, 0.0208], ["O", 0.7251, 0.5037, 0.3269], ["Al", 0.3994, 0.4136, 0.0171], ["Al", 0.6579, 0.6379, 0.2661], ["O", 0.8377, 0.823, 0.9676], ["O", 0.4588, 0.8851, 0.378], ["O", 0.7004, 0.811, 0.762], ["O", 0.0606, 0.9724, 0.5552], ["O", 0.8637, 0.8459, 0.5539], ["Al", 0.3932, 0.6419, 0.1908], ["O", 0.2854, 0.3814, 0.9223], ["O", 0.1382, 0.3781, 0.296], ["Al", 0.8344, 0.5412, 0.4303], ["O", 0.521, 0.478, 0.5353], ["Al", 0.7466, 0.9169, 0.6446], ["O", 0.0002, 0.1661, 0.742], ["O", 0.3103, 0.7765, 0.2363], ["Al", 0.8605, 0.4155, 0.0505], ["O", 0.8979, 0.3944, 0.4159], ["O", 0.2828, 0.8834, 0.921], ["O", 0.7774, 0.7, 0.1813], ["Al", 0.6167, 0.1581, 0.3478], ["O", 0.7172, 0.2468, 0.4333], ["Al", 0.8044, 0.7096, 0.8463], ["O", 0.2825, 0.1038, 0.3039], ["O", 0.4096, 0.6134, 0.3488], ["Al", 0.7814, 0.3409, 0.3171], ["O", 0.6954, 0.0092, 0.3555], ["Al", 0.7896, 0.4669, 0.7024], ["O", 0.8785, 0.0973, 0.5107], ["O", 0.2242, 0.0497, 0.7183], ["O", 0.5497, 0.6545, 0.152], ["O", 0.0706, 0.6132, 0.6209], ["O", 0.3139, 0.2643, 0.121], ["O", 0.752, 0.0692, 0.6983], ["O", 0.6085, 0.2314, 0.634], ["Al", 0.9066, 0.969, 0.968], ["Al", 0.5451, 0.3747, 0.6479], ["Al", 0.2336, 0.6604, 0.6083], ["Al", 0.2993, 0.7207, 0.8702], ["O", 0.1143, 0.2041, 0.5213], ["Al", 0.7561, 0.1952, 0.5793], ["O", 0.9516, 0.6433, 0.4155], ["O", 0.1911, 0.8066, 0.7102], ["Al", 0.3493, 0.7621, 0.4021], ["O", 0.3786, 0.3552, 0.3582], ["O", 0.2678, 0.5145, 0.5305], ["O", 0.6113, 0.9049, 0.5723], ["Al", 0.9372, 0.6966, 0.5861], ["Al", 0.8647, 0.2312, 0.8219], ["O", 0.5662, 0.8478, 0.9973], ["O", 0.4997, 0.1257, 0.4558], ["Al", 0.521, 0.6704, 0.9777], ["O", 0.5154, 0.3066, 0.0061], ["O", 0.6808, 0.6624, 0.946]]}, "run_times": ["r²SCAN and HSE06 on the channel's crystal in our DFT code (8 atoms): 279 s on 16 vCPUs (AMD EPYC).", "melt and quench of the insulator on the channel with PET-MAD, 10 runs (265 atoms): 664 to 1,689 s each on 16 vCPUs (AMD EPYC, Intel Xeon).", "r²SCAN relaxation of the stack in our DFT code, 10 runs (265 atoms): 257 to 719 s each on 16 vCPUs (AMD EPYC, Intel Xeon).", "melt, quench and vibrations of the glass with PET-MAD, on its energy's gradient, 6 runs (120 atoms): 4,517 to 4,738 s each on 4 vCPUs (AMD EPYC).", "r²SCAN relaxation of the glass in our DFT code, 6 runs (120 atoms): 116 to 325 s each on 16 vCPUs (AMD EPYC, Intel Xeon).", "levels of the glass in our DFT code, once with HSE06 and twice with dielectric-dependent PBE0, 6 runs (120 atoms): 191 to 395 s each on 16 vCPUs (AMD EPYC, Intel Xeon)."]}